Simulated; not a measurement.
{"series": "one dangling bond's passivants (at H111, a dangling bond on Si, backed by two Si and one O) in a stack of SiO₂ on Si(001) (model 3), by the passivant", "what_changes": "the passivant", "about": "These values are gathered from the members' own records, and the series may have further members that aren't given here. A pair of members is compared in the methods that have both. The methods disagree on it if two put it in opposite orders, each by more than any stated margin, and it's otherwise too close to tell if one is within that margin. Signs are counted likewise. A percentage is null where the mean size is within the margin. Agreement between methods doesn't show that they're right.", "quantities": [{"quantity": "the binding energy against the free atoms or radicals, in eV, with the Fermi level at mid-gap in Si", "methods_and_checks": ["Plane-wave PAW DFT, with waves that fade out about a cutoff of 510 eV and end at 561, the one k-point (¼, ¼, ¼) and 0.01 eV of Gaussian smearing. The meta-GGA r²SCAN and the screened hybrid HSE06 each relaxed all the atoms, at a fixed lattice. The learned potential PET-MAD proposed the forms. Each defect is in its lowest held charge, and a group such as OH is whole unless a note says otherwise. A layer's band edges are calculated apart, in the same functional on a k-mesh, and lined up by the potential at its inner atoms. They are the bulk material's, and lack a thin layer's confinement, though a monolayer's are those of the lone sheet. A crystal's have r²SCAN's shift from spin–orbit coupling, which nothing else has, and a glass's lie in the tails of its bands. Against 10 measured activation energies of H₂'s reaction with dangling bonds and of the H's loss, with zero-point terms, HSE06 was 0.35 eV off on average (16% of their size). That missed our marks, but beat predicting no change between like cases. The others' mean misses were: HISS 0.36 eV (17%), r²SCAN 0.39 eV (18%). At the Si and Ge of a channel, its barriers counted from H₂ in the gas were on average 0.33 eV too low (21%), and its energies to free an H atom 0.48 eV too high (18%). Some of the measured barriers count from H₂ dissolved in the oxide, which could move that first error by 0.1 eV (6%) either way. Those are all in Si, SiGe, SiC or SiO₂, and no other material's, passivant's or step's energy was checked. r²SCAN's anharmonic X–H stretches were on average 2.6% from 12 measured ones, some of them on free surfaces. That failed our check, as it did no better between like cases than predicting no change. Against 10 measured levels of dangling bonds at Si and SiC under SiO₂, HSE06 was 0.58 eV off on average (28% of the gap). That failed our check, as it did no better between like cases than predicting no change. On Si its +1/0 levels were on average 0.31 eV too low (28%), and its 0/−1 levels 0.13 eV too high (12%). On SiC those of a C adatom over a second-layer C, which may not be the measured centre, were 2.01 eV too high (62%). Against 46 measured levels of main-group defects in bulk crystals, placed in the middle of such stacks' channels, HSE06 gave a value for 43, and was 0.13 eV off on average (7% of the gap). That missed our marks, but beat predicting no change between like cases. Against 24 measured levels of transition metals placed likewise, HSE06 was 0.18 eV off on average (13% of the gap). That passed our check. Against 9 measured levels in insulators, which are less surely assigned, HSE06 gave a value for 7, and was 0.54 eV off on average (8% of the insulator's calculated gap), mostly too low. That missed our marks, but beat predicting no change between like cases. Against 36 measured valence offsets at insulators, HSE06 was 0.73 eV off on average (36% of their size), mostly too low. That missed our marks, but beat predicting no change between like cases. HSE06's isotropic hyperfine couplings were a median of 22% from 9 measured ones. That missed our marks, but beat predicting no change between like cases. For SiO₂ on Si(001) (model 3), the HSE06 barrier for holes from Si into amorphous SiO₂, as a mean over its interfaces, is 0.69 eV (15%) under the median of 4 laboratories' measurements. For SiO₂ on Si(001) (model 3), the HSE06 barrier for electrons from the valence edge of Si into amorphous SiO₂, as a mean over its interfaces, is 0.55 eV (13%) under the median of 2 laboratories' measurements. On SiO₂ on Si(001) (model 3): The disorder of so small a cell leaves a built-in field of about 0.5 V/nm in the film, in HSE06, which shifts its levels with depth."], "members": [{"member": "F", "note": "The stack was built round an H atom at this site, so a larger passivant may have less room than one that was there as the insulator grew.", "HSE06": 5.63, "HISS": 5.74, "r²SCAN": 5.84}, {"member": "H", "HSE06": 3.33, "HISS": 3.4, "r²SCAN": 3.37}], "agreement": {"margin": 0.05, "all methods": {"on_each_member's_sign": {"agree": 2, "disagree": 0}, "on_each_pair's_order": {"agree": 1, "disagree": 0}}, "HISS against HSE06": {"on_each_member's_sign": {"agree": 2, "disagree": 0}, "on_each_pair's_order": {"agree": 1, "disagree": 0}, "mean_difference": 0.09, "mean_absolute_difference_as_percent_of_the_mean_size": 2.0, "mean_absolute_difference_in_changes_between_members_as_percent_of_their_mean_size": 1.7}, "r²SCAN against HSE06": {"on_each_member's_sign": {"agree": 2, "disagree": 0}, "on_each_pair's_order": {"agree": 1, "disagree": 0}, "mean_difference": 0.125, "mean_absolute_difference_as_percent_of_the_mean_size": 2.8, "mean_absolute_difference_in_changes_between_members_as_percent_of_their_mean_size": 7.4}}}, {"quantity": "the energy that passivation takes up, in eV, with atoms exchanged with their elements and the Fermi level at mid-gap in Si", "methods_and_checks": ["Plane-wave PAW DFT, with waves that fade out about a cutoff of 510 eV and end at 561, the one k-point (¼, ¼, ¼) and 0.01 eV of Gaussian smearing. The meta-GGA r²SCAN and the screened hybrid HSE06 each relaxed all the atoms, at a fixed lattice. The learned potential PET-MAD proposed the forms. Each defect is in its lowest held charge, and a group such as OH is whole unless a note says otherwise. A layer's band edges are calculated apart, in the same functional on a k-mesh, and lined up by the potential at its inner atoms. They are the bulk material's, and lack a thin layer's confinement, though a monolayer's are those of the lone sheet. A crystal's have r²SCAN's shift from spin–orbit coupling, which nothing else has, and a glass's lie in the tails of its bands. Against 10 measured activation energies of H₂'s reaction with dangling bonds and of the H's loss, with zero-point terms, HSE06 was 0.35 eV off on average (16% of their size). That missed our marks, but beat predicting no change between like cases. The others' mean misses were: HISS 0.36 eV (17%), r²SCAN 0.39 eV (18%). At the Si and Ge of a channel, its barriers counted from H₂ in the gas were on average 0.33 eV too low (21%), and its energies to free an H atom 0.48 eV too high (18%). Some of the measured barriers count from H₂ dissolved in the oxide, which could move that first error by 0.1 eV (6%) either way. Those are all in Si, SiGe, SiC or SiO₂, and no other material's, passivant's or step's energy was checked. r²SCAN's anharmonic X–H stretches were on average 2.6% from 12 measured ones, some of them on free surfaces. That failed our check, as it did no better between like cases than predicting no change. Against 10 measured levels of dangling bonds at Si and SiC under SiO₂, HSE06 was 0.58 eV off on average (28% of the gap). That failed our check, as it did no better between like cases than predicting no change. On Si its +1/0 levels were on average 0.31 eV too low (28%), and its 0/−1 levels 0.13 eV too high (12%). On SiC those of a C adatom over a second-layer C, which may not be the measured centre, were 2.01 eV too high (62%). Against 46 measured levels of main-group defects in bulk crystals, placed in the middle of such stacks' channels, HSE06 gave a value for 43, and was 0.13 eV off on average (7% of the gap). That missed our marks, but beat predicting no change between like cases. Against 24 measured levels of transition metals placed likewise, HSE06 was 0.18 eV off on average (13% of the gap). That passed our check. Against 9 measured levels in insulators, which are less surely assigned, HSE06 gave a value for 7, and was 0.54 eV off on average (8% of the insulator's calculated gap), mostly too low. That missed our marks, but beat predicting no change between like cases. Against 36 measured valence offsets at insulators, HSE06 was 0.73 eV off on average (36% of their size), mostly too low. That missed our marks, but beat predicting no change between like cases. HSE06's isotropic hyperfine couplings were a median of 22% from 9 measured ones. That missed our marks, but beat predicting no change between like cases. For SiO₂ on Si(001) (model 3), the HSE06 barrier for holes from Si into amorphous SiO₂, as a mean over its interfaces, is 0.69 eV (15%) under the median of 4 laboratories' measurements. For SiO₂ on Si(001) (model 3), the HSE06 barrier for electrons from the valence edge of Si into amorphous SiO₂, as a mean over its interfaces, is 0.55 eV (13%) under the median of 2 laboratories' measurements. On SiO₂ on Si(001) (model 3): The disorder of so small a cell leaves a built-in field of about 0.5 V/nm in the film, in HSE06, which shifts its levels with depth."], "members": [{"member": "F", "note": "The stack was built round an H atom at this site, so a larger passivant may have less room than one that was there as the insulator grew.", "HSE06": -4.86, "HISS": -5.09, "r²SCAN": -4.99}, {"member": "H", "HSE06": -1.07, "HISS": -1.14, "r²SCAN": -1.03}], "agreement": {"margin": 0.05, "all methods": {"on_each_member's_sign": {"agree": 2, "disagree": 0}, "on_each_pair's_order": {"agree": 1, "disagree": 0}}, "HISS against HSE06": {"on_each_member's_sign": {"agree": 2, "disagree": 0}, "on_each_pair's_order": {"agree": 1, "disagree": 0}, "mean_difference": -0.15, "mean_absolute_difference_as_percent_of_the_mean_size": 5.1, "mean_absolute_difference_in_changes_between_members_as_percent_of_their_mean_size": 4.2}, "r²SCAN against HSE06": {"on_each_member's_sign": {"agree": 2, "disagree": 0}, "on_each_pair's_order": {"agree": 1, "disagree": 0}, "mean_difference": -0.045, "mean_absolute_difference_as_percent_of_the_mean_size": 2.9, "mean_absolute_difference_in_changes_between_members_as_percent_of_their_mean_size": 4.5}}}]}